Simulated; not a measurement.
{"formula": "AgCuCdSiTe4", "space_group": "I-4", "property": "point defect", "of": {"defect": "Ag vacancy"}, "method": {"name": "HSE06 supercell at one k-point, with the atoms held where r²SCAN+rVV10 left them after a search in PBEsol, and corrected for its size", "program": "VASP 6.6.1, with our DFT code for the band gap and the permittivities, and pydefect 0.10.1 for the correction", "known_error": "This sort of defect wasn't checked systematically, but donors' levels deeper than 0.1 eV were 0.3 eV from measured ones on average, and anion vacancies' 0.5 eV."}, "notes": ["Charges from +1 to −1 were calculated, in a supercell of 48 atoms whose images lie 11.5 Å apart. There, at one mean-value k-point, away from Γ, VASP relaxed six defect structures with PBEsol, and then, with r²SCAN+rVV10, the best at each charge that the defect held. A relaxation stops, often at its first step in the second functional, once it is predicted to gain under 4 meV more in the first or 8 meV in the second, and that gain is counted. One that runs out of steps may have up to 50 meV left. The size correction (after Kumagai and Oba) uses a static permittivity of 11.9 to 12.7 by axis.", "A shallow level's depth isn't the hybrid's own, since the model takes its mass and permittivity from the study in r²SCAN.", "The remaining notes are on the crystal's structure and ground state.", "r²SCAN+rVV10 puts Cu's and Ag's filled d levels too high, so such a compound's gap is typically 0.6 to 1.1 eV too narrow, and can close.", "With spin–orbit coupling a gap in r²SCAN+rVV10 is usually too narrow, so it needn't be nearer the real one than the gap without."], "caution": "Some of these results are doubtful; see the notes after them.", "structure": {"cell": {"a": 6.231, "c": 12.021}, "sites": [["Ag", "2a", 0, 0, 0], ["Cu", "2b", 0, 0, 0.5], ["Cd", "2c", 0, 0.5, 0.25], ["Si", "2d", 0, 0.5, 0.75], ["Te", "8g", 0.2151, 0.2581, 0.6214]], "relaxed_in": "r²SCAN+rVV10", "starting_structure": "a calculated one from the Open Quantum Materials Database"}, "values": {"host_band_gap_eV": 1.16, "stable_charges": [0, -1], "transition_levels": [{"charges": "0/-1", "above_valence_band_eV": 0.04, "below_conduction_band_eV": 1.13, "kind": "shallow acceptor"}]}, "ground_state": {"method": "r²SCAN+rVV10", "program": "our DFT code", "energy_above_hull_meV_per_atom": 12, "magnetic_order": "none"}, "notes_on_the_results": {"notes": ["VASP then ran HSE06 on two of the defect's structures and on the perfect cell, with the atoms held. Those are the states that were stable in r²SCAN or might become so, and the hybrid hasn't tested any other charge. The valence-band top is the perfect cell's highest level, moved by r²SCAN's step from its k-point to the true top, and the gap of 1.2 eV is HSE06's by our DFT code. These values leave out spin–orbit coupling, which narrows the ground state's gap by 0.18 eV.", "As the Fermi level rises through the gap, the defect's charge goes from 0 to −1. (0/−1) is shallow: no deeper state of its hole was found, and a hydrogen-like model with a calculated band mass of 0.41 free-electron masses binds it by roughly 0.037 eV. No positive state was found to be stable in the gap.", "Counting from the valence-band top, the study from r²SCAN+rVV10's energies, in the same gap, has (0/−1) shallow, about 0.037 eV from the valence-band top by a hydrogen-like model.", "At a charge of −1, its 4 nearest Te (at first 2.75 Å away) move about 0.25 Å inwards.", "In HSE06 some of the charge is in a band at a charge of 0, so that state is left out.", "These further numbers aren't settled. A state at a charge of 0 isn't counted, since some of the charge is in a band. If it is counted, then by HSE06's own states, at 0 and −1, (0/−1) lies 0.06 eV above the valence-band top. The energy of so spread a hole depends on the cell. At its one k-point, the perfect crystal's highest filled level lies 0.12 eV below the valence-band top, and the hole gains up to 0.09 eV by exchange with itself."]}, "run_times": {"this_property": ["Our DFT code, r²SCAN single point, 2 runs (8 atoms): 13 s (36 k-points) and 16 s (200 k-points) on 4 vCPUs.", "Our DFT code, r²SCAN single point with band energies, 3 runs (8 atoms): from 21 s (5×5×5 k-mesh, bands at 3 k-points) to 62 s (5×5×5 k-mesh, bands at 87 k-points) on 4 vCPUs (Intel Xeon), summing to 1.8 min.", "Our DFT code, HSE06 single point with band energies (8 atoms, 75 k-points, bands at 1 k-point): 65 s on 16 vCPUs (AMD EPYC).", "Our DFT code, HSE06 single point (8 atoms, 75 k-points): 52 s on 16 vCPUs (AMD EPYC).", "Our DFT code, r²SCAN DFPT Γ-point phonons, permittivity and Born charges with their ground state (8 atoms, 200 k-points, further k-points of its own for the field's response): 1.9 min on 16 vCPUs (AMD EPYC).", "pydefect, finite-size charge corrections, 6 runs: 2 to 3 s each on 4 vCPUs, summing to 17 s.", "Its runs, timed or not, include those on the perfect crystal, and the semilocal search for the defect's structures."]}}